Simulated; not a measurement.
{"formula": "TiAl2", "space_group": "I4_1/amd", "property": "surface energy and work function", "of": {"face": "(1 0 1)", "termination": "Al, with Al at 0.34 Å, Al at 0.67 Å and Ti at 1.01 Å beneath it as cut"}, "method": {"name": "r²SCAN on a slab", "program": "dft", "known_error": "In our r²SCAN tests, work functions were 0.2 eV too low on average and up to 0.7 (37 faces of 16 crystals), and five elements' mean surface energies within 21% of measurement; compounds' are untested."}, "notes": ["The surface stress is rough: in our test on one face of a metal, it went from 0.8 to 1.9 N/m with the mesh and the thickness.", "The cut breaks 29.0 Ti–Al (2.73 to 2.86 Å), 22.8 Al–Al (2.72 to 2.87 Å) and 2.1 Ti–Ti (3.01 Å) bonds per nm², for the two new faces together.", "The slab is bare and stoichiometric. A learned potential (PET-OMat) chose its cut and starting positions, from which r²SCAN relaxed it. A reconstruction may have been missed, and no other thickness was tried."], "structure": {"origin_choice": 2, "cell": {"a": 3.95, "c": 24.164}, "sites": [["Ti", "8e", 0, 0.25, 0.297], ["Al", "8e", 0, 0.25, 0.125], ["Al", "8e", 0, 0.25, 0.7887]], "relaxed_in": "r²SCAN", "starting_structure": "a calculated one from the Materials Project", "slab": {"atoms": 36, "thickness_A": 11.7, "surface_cell": {"a": 3.95, "b": 12.4, "gamma": 99.2}}}, "values": {"surface_energy_J_per_m2": 1.99, "work_function_eV": 4.2, "tensile_surface_stress_averaged_over_directions_N_per_m": 1.9, "outer_atoms_move_out_from_slab_middle_A": {"Al": -0.15}}, "ground_state": {"method": "r²SCAN", "program": "dft", "energy_above_hull_meV_per_atom": 0, "magnetic_order": "none"}, "run_times": {"this_property": ["The learned potential PET-OMat, screening and relaxations of candidate slabs, 3 runs (at most 112 atoms): from 17 s (1 face) to 2.6 min (14 faces) on 16 vCPUs, summing to 3.6 min.", "r²SCAN relaxation in a fixed cell, 3 runs (cell with vacuum, 4 steps): from 19 s (12 atoms, 100 k-points) to 98 s (60 atoms, 21 k-points) on 16 vCPUs (AMD EPYC), summing to 3.2 min.", "r²SCAN single point, 5 runs: from 10 s (12 atoms, 1,176 k-points) to 1.9 min (60 atoms, 40 k-points, cell with vacuum) on 16 vCPUs, summing to 4.7 min.", "r²SCAN single point (12 atoms, 196 k-points, cell with vacuum): 34 s on 4 vCPUs (Intel Xeon).", "Together these used 3.1 vCPU-hours.", "These runs were for 3 cuts of its faces together."]}}